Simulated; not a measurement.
{"formula": "Mn3B2", "space_group": "P4/mbm", "property": "magnetic moments under pressure", "method": {"name": "r²SCAN, from cells of slightly less and more volume with the shape and atoms relaxed, at 0 K", "program": "dft", "known_error": "In our tests of r²SCAN on three strongly magnetic metals, the net moment's fall with pressure was within 12% of the measured one in two of them, but three times too small in YFe₂, and in 29 crystals whose d ln m/d ln V was 1 or more, another meta-GGA found no magnetic order in half, and typically differed by a factor of two in the rest."}, "notes": ["r²SCAN can give V, Cr or Mn moments that are too large, or that the real metal lacks, and may then make it far too soft. In one test, on ten metals in which a third or more of the atoms were of those elements and had at least 1 μB, three bulk moduli were 24 to 43% below the measured ones, and the rest within 18%.", "The remaining notes are on the crystal's structure and ground state.", "r²SCAN can give a metal moments that are too large, or that the real one lacks, and can choose the wrong order."], "values": {"log_moment_slope_with_log_volume": 1.29, "hydrostatic_bulk_modulus_GPa": 250}, "structure": {"cell": {"a": 5.468, "c": 2.959}, "sites": [["Mn", "2a", 0, 0, 0], ["Mn", "4h", 0.1726, 0.6726, 0.5], ["B", "4g", 0.3824, 0.8824, 0]], "relaxed_in": "r²SCAN", "starting_structure": "a calculated one from the Open Quantum Materials Database"}, "ground_state": {"method": "r²SCAN", "program": "dft", "energy_above_hull_meV_per_atom": 78, "magnetic_order": "ferromagnetic"}, "notes_on_the_results": {"notes": ["With 2% less and more volume (steps of 0.02 in ln V), and the shape and atoms relaxed, in the same magnetic order, the pressure changes by +5.32 and −4.67 GPa, which is a bulk modulus of 250 GPa. Each 1% of volume changes a by 0.31% and c by 0.38%.", "The integral of the spin density's size, which is 1.33 μB per atom, changes by −2.37% when squeezed and by +2.77% when stretched, so d ln m/d ln V is 1.29. The net moment changes by −0.103 and +0.127 μB per formula unit."]}, "run_times": {"this_property": ["r²SCAN relaxation in a fixed cell, 5 runs (10 atoms, 980 k-points, spin-polarised): from 12 s to 16 s (both of those: 3 steps) on 16 vCPUs (AMD EPYC), summing to 72 s."]}}